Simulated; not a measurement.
{"formula": "La4CuO7", "space_group": "C2/m", "property": "Raman spectrum", "method": {"name": "harmonic modes at Γ, from force constants by displacements in r²SCAN", "program": "The DFT code, with our own scripts for the modes and their symmetries", "known_error": "In our tests on 11 magnets with a gap, ten of them with a U, half of 62 measured Raman lines were met within 1.2%, and nine in ten within 3.8%."}, "notes": ["Only a few kinds of bond are examined in naming a mode's motion, so it may also stretch others.", "The magnetic order has less symmetry than the atoms, and the modes are averaged over its domains, so any splitting that it causes is left out.", "Scattering by magnons is left out.", "The remaining notes are on the crystal's structure and ground state.", "r²SCAN can choose the wrong magnetic order, or give one to a crystal that really has none."], "caution": "The crystal's structure or ground state is in some doubt; see the notes after the results.", "structure": {"cell": {"a": 13.37, "b": 4.047, "c": 9.219, "beta": 133.11}, "sites": [["La", "4i", 0.2551, 0, 0.8482], ["La", "4i", 0.4177, 0, 0.6185], ["Cu", "2a", 0, 0, 0], ["O", "2b", 0, 0.5, 0], ["O", "4i", 0.0823, 0, 0.894], ["O", "4i", 0.2046, 0, 0.5559], ["O", "4i", 0.3669, 0, 0.2987]], "relaxed_in": "r²SCAN", "starting_structure": "a calculated one, made by putting other elements into a structure from the Materials Project or the Crystallography Open Database and relaxing it with the learned potential PET-OMat"}, "values": {"lines_allowed_by_symmetry": 15, "strongest_line_cm-1": null, "strongest_line_percent_of_area": null, "strongest_line_efficiency_1e-9_per_cm_per_sr": null, "total_efficiency_1e-9_per_cm_per_sr": null, "lines": [{"frequency_cm-1": 82, "symmetry": "Ag", "kinetic_energy_and_motion": "La 96%"}, {"frequency_cm-1": 101, "symmetry": "Bg", "kinetic_energy_and_motion": "La 97%"}, {"frequency_cm-1": 119, "symmetry": "Bg", "kinetic_energy_and_motion": "La 98%"}, {"frequency_cm-1": 124, "symmetry": "Ag", "kinetic_energy_and_motion": "La 93%"}, {"frequency_cm-1": 162, "symmetry": "Ag", "kinetic_energy_and_motion": "La 82%, O 18%"}, {"frequency_cm-1": 186, "symmetry": "Ag", "kinetic_energy_and_motion": "La 84%, O 16%"}, {"frequency_cm-1": 222, "symmetry": "Ag", "kinetic_energy_and_motion": "O 82%, La 18%"}, {"frequency_cm-1": 279, "symmetry": "Bg", "kinetic_energy_and_motion": "O 100%"}, {"frequency_cm-1": 298, "symmetry": "Ag", "kinetic_energy_and_motion": "O 83%, La 17%"}, {"frequency_cm-1": 326, "symmetry": "Ag", "kinetic_energy_and_motion": "O 97%"}, {"frequency_cm-1": 336, "symmetry": "Bg", "kinetic_energy_and_motion": "O 96%"}, {"frequency_cm-1": 408, "symmetry": "Bg", "kinetic_energy_and_motion": "O 99%"}, {"frequency_cm-1": 419, "symmetry": "Ag", "kinetic_energy_and_motion": "O 98%"}, {"frequency_cm-1": 490, "symmetry": "Ag", "kinetic_energy_and_motion": "O 99%; stretches Cu–O"}, {"frequency_cm-1": 525, "symmetry": "Ag", "kinetic_energy_and_motion": "O 96%"}], "optical_modes_by_where_symmetry_allows_them": {"Raman": "10Ag + 5Bg", "infrared": "6Au + 12Bu"}}, "ground_state": {"method": "r²SCAN", "program": "dft", "energy_above_hull_meV_per_atom": 0, "magnetic_order": "antiferromagnetic"}, "notes_on_the_results": {"notes": ["The lines' areas aren't calculated. The DFT code gives a magnet's only in a GGA, and in PBEsol without a U this one doesn't keep its moments.", "A separate calculation of its harmonic spectrum, by frozen waves, found no imaginary mode at its own wavevectors.", "The remaining notes are on the crystal's structure and ground state.", "Without a U, the gap in r²SCAN of a compound with moments on an open d shell can be several times too narrow."]}, "run_times": {"this_property": ["r²SCAN finite-difference Γ-point phonons with their ground state (24 atoms, 75 k-points, spin-polarised): 14 min on 16 vCPUs (AMD EPYC).", "PBEsol single point (24 atoms, 36 k-points, spin-polarised): 10 s on 16 vCPUs (AMD EPYC).", "Together these used 3.7 vCPU-hours."]}}